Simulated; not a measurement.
{"material": "amorphous Ge₃₄Se₆₆", "family": "infrared chalcogenide glasses", "design": {"base": "Se", "second": "Ge", "second_percent": 34, "third": null, "third_percent": 0, "fourth": null, "fourth_percent": 0}, "nominal_atomic_percent": {"Ge": 34.0, "Se": 66.0}, "method": "A learned potential (a NEP) cooled 6 melts of about 100 atoms (starting temperature 1200 K) at 0.7 K/ps, under 0.3 GPa, and another, PET-MAD, annealed them. r²SCAN+rVV10 then relaxed each glass's atoms and volume at 0 K. The melts were cooled under a load, which was chosen to bring six trial glasses near their measured densities. So fast a quench leaves more disorder than a real glass has, and the composition may really crystallise or unmix. The cells were relaxed in r²SCAN+rVV10 at one k-point, without spin, first by VASP and then more tightly by our DFT code, which moved a cell's atoms by up to 0.70 Å. The density, the neighbours, the spectrum and HSE06's levels are our DFT code's, of the cells as it left them. The moduli, the formation energy and any dielectric constant are VASP's, of the cells as VASP had left them. A cell counts as relaxed if no force is over 0.15 eV/Å. A learned potential proposes how the ions follow a strain or a field, and directions in which it slides are pinned. That can leave one cell's modulus a fifth too high. The moduli are Voigt's averages, an upper bound. Neighbours are counted within 0.4 Å of the sum of their covalent radii but not across four-membered rings, and their means are over the atoms. The mean bond length averages each kind of bond's median. The formation energy is from the elements' crystals and molecules, whose runs had their own cutoff and k-meshes, with no correction. The electrons' responses are plain r²SCAN's. The spectrum is our DFT code's, of independent electrons on a 2×2×2 mesh, with the empty bands raised by HSE06's shift. Tauc's line is fitted where α is 100,000 to 400,000 per cm. The index is at 1550 nm, from that spectrum alone. The index leaves out the defects' absorption, below the Tauc gap or under 0.25 eV in r²SCAN. From that cut up to the foot of the range of Tauc's fit, or to 0.2 eV above the cut if that is higher, ε₂ is capped by a curve of Tauc's form, (1 − cut/E)², which is scaled to meet the spectrum there, so that ε₂ falls to zero with no step. That shape is a choice. The index's standard error holds the cut and the cap still. A nearly gapless cell's index can be a fifth from the others'.", "check_against_measurements": {"summary": "Against measurements on chalcogenide films and glasses, this method's mean error, and its root-mean-square error in a change, were: density 3% low and 4% (32 cases, and 1 with no value); Young's modulus 14% low and 20% (32 cases); index 7% high and 11% (18 cases); dielectric constant κ 4% high and 24% (8 cases, and 2 with no value); Tauc gap 22% low and 29% (27 cases). Over amorphous materials of all sorts, they were 1% high and 2% for 50 bond lengths, and 1% high and 13% for 53 coordination numbers. Between like materials the Tauc gap did no better than predicting no change. There were too few cases to judge dielectric constant κ. No formation energy or thermal conductivity was compared. The check didn't have the cap on the spectrum, or our DFT code's relaxation, spectra and levels, so the errors with those are untested.", "properties": {"density": {"bar": "met", "least_change_taken_as_resolved": "10%"}, "Young's modulus": {"bar": "missed, with an error in a change of 20%, against a bar of 13% and 44% for predicting no change", "least_change_taken_as_resolved": "22%"}, "refractive index": {"bar": "missed, with an error in a change of 11%, against a bar of 3.5% and 22% for predicting no change", "least_change_taken_as_resolved": "13%"}, "mean bond length": {"bar": "missed, with an error in a change of 2.7% among films, against a bar of 2% and 22% for predicting no change", "least_change_taken_as_resolved": "4%"}, "mean coordination number": {"bar": "missed, with an error in a change of 13% (15% among films), against a bar of 10% and 69% for predicting no change", "least_change_taken_as_resolved": "17%"}}, "failed": {"Tauc gap, between like materials": "an error in a change of 29%, against a bar of 9% and 24% for predicting no change"}}, "density_g_per_cm3": {"mean": 4.198, "standard_error": 0.031, "cells": 6}, "youngs_modulus_gpa": null, "refractive_index": {"mean": 2.497, "standard_error": 0.022, "cells": 6}, "static_dielectric_constant": {"mean": 8.949, "standard_error": 0.235, "cells": 4}, "tauc_gap_ev": {"mean": 1.445, "standard_error": 0.076, "cells": 6}, "mean_coordination": {"mean": 2.67, "standard_error": 0.007, "cells": 6}, "mean_bond_length_angstrom": {"mean": 2.378, "standard_error": 0.001, "cells": 6}, "formation_energy_ev_per_atom": {"mean": -0.193, "standard_error": 0.002, "cells": 6}, "reuss_lower_bound_on_youngs_modulus_gpa": null, "neighbours": {"Ge": {"Ge": {"number": 0.069, "median_distance_angstrom": 2.479}, "Se": {"number": 3.799, "median_distance_angstrom": 2.377}}, "Se": {"Ge": {"number": 1.957, "median_distance_angstrom": 2.377}, "Se": {"number": 0.096, "median_distance_angstrom": 2.356}}}, "spectrum": {"note": "Near and below the gap it includes the defect states that so fast a quench leaves. There one cell's transition can dominate, and so coarse a mesh can exaggerate it.", "photon_energy_ev": [0.4, 0.9, 1.4, 1.9, 2.4, 2.9, 3.4, 3.9, 4.4], "epsilon_2": [0.0, 0.0, 0.036, 0.624, 2.014, 3.629, 4.977, 5.039, 5.481]}, "each_cells_hse06_gap_between_levels_at_gamma_ev": [1.549, 1.312, 1.548, 1.403, 1.7, 1.584], "hse06_shift_of_the_spectrum_ev": 0.543, "each_cells_refractive_index": [2.583, 2.521, 2.52, 2.438, 2.462, 2.457], "notes_on_the_results": {"why_null": "Values of youngs_modulus_gpa and reuss_lower_bound_on_youngs_modulus_gpa that aren't known to be sound are left out.", "remarks": ["HSE06's highest filled and lowest empty levels at Γ may be a defect's.", "HSE06's shift is how much further apart it puts the six levels on each side of the gap, on average, than r²SCAN does.", "Tauc's line is fitted to the cells' mean r²SCAN spectrum of independent electrons, raised by HSE06's shift, where α is 100,000 to 400,000 cm⁻¹.", "The cells that have a spectrum have a mean density of 4.198 g/cm³.", "The index depends on the place and the shape of its cut. With a linear ramp from 0.2 eV below the cut to 0.2 eV above it, in place of the cap, it would be 2.499."]}, "run_times": ["melt and quench on a learned NEP in LAMMPS, and an anneal on PET-MAD-S 1.6, 6 runs (100 atoms): 738 to 1,426 s each on 4 vCPUs (AMD EPYC, Intel Xeon).", "r²SCAN+rVV10 relaxation in our DFT code, 6 runs (100 atoms): 106 to 204 s each on 8 vCPUs (AMD EPYC, Intel Xeon).", "r²SCAN optical spectrum and HSE06 levels in our DFT code, 6 runs (100 atoms): 159 to 238 s each on 16 vCPUs (AMD EPYC, Intel Xeon)."]}